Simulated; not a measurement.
{"material": "Cu(111) on La₂SiO₅(−101) (X1 oxyorthosilicate structure)", "family": "metal films on oxides and halides", "design": {"metal": "Cu(111)", "substrate": "La2SiO5(-101)"}, "interface": "Cu(111) on La₂SiO₅(−101) (X1 oxyorthosilicate structure)", "metal_structure": "fcc", "model": "A clean film on a clean face, at 0 K. It is strained to a common cell with at least six of its atoms to a layer, and never to a smaller one or a multiple of that, even where the two lattices match, so it usually meets the face at many different sites. The work of adhesion is the work to part them, or twice the metal's surface energy if that is less. The contact angle follows from it by the Young–Dupré equation.", "method": "r²SCAN+rVV10 with PAW at 450 eV, in the DFT code. The learned potential PET-MAD searched for the face's reconstruction and the film's placing, and DFT relaxed the lowest that it found, with the ceramic's lower half held and the film's outer layers rigid. There is no dipole correction. Each material's crystal and surface energy, and an insulator's band edges, were calculated once beforehand, and aren't among this design's timed runs.", "check_against_measurements": {"summary": "The work of adhesion was compared with published wetting, mostly read at second hand (Harding 1970, Ogino 1973, Li 1992, Gladkikh 2015, and others). Nearly all is of liquid drops, whose works were divided by 0.78, the median ratio of the liquids' measured tensions to the calculated surface energies. On 46 pairs, changes were 0.73 J/m² off, against 0.84 for predicting none, but changes of substrate alone were no better than predicting none, and Fe, Co and Ni on silica came out about 1 J/m² too low. So the least change is supported only for a change of metal. A single contact angle, fitted to all pairs, does better, at 0.60. Pairs that reacted in the laboratory were left out, though some are allowed here, such as Ti on MgO. The angle was not scored, and the height and the barrier are unchecked. Three pairs that were found later, on Y₂O₃ and BaTiO₃, were missed by 0.4 to 0.6 J/m², and leave those figures nearly as they are. Only 16 of the listed crystals were compared, so the rest are unchecked, as are films of Sb, Bi and compounds.", "properties": {"work of adhesion": {"bar": "missed, with an error in a change of 0.73 J/m² where at most 0.45 was allowed, and 73% of signs right where 80% were needed", "least_change_taken_as_resolved": "0.8 J/m²"}}, "failed": {"a work of adhesion's change between two substrates": "an error in a change of 0.68 J/m², against a bar of 0.45 and 0.60 for predicting no change"}}, "work_of_adhesion_J_per_m2": 0.9, "work_to_part_J_per_m2": 0.9, "work_to_part_before_sides_relax_J_per_m2": 1.08, "work_to_part_by_PET_MAD_J_per_m2": 0.59, "given_back_as_sides_relax_J_per_m2": {"film": 0.1, "ceramic": 0.08}, "contact_angle_degrees": 121, "metal_surface_energy_J_per_m2": 1.85, "ceramic_surface_energy_mean_of_both_faces_J_per_m2": 0.92, "first_layer_above_highest_ceramic_atom_angstrom": 1.98, "first_layer_to_nearest_ceramic_atom": {"Cu–O": {"least_angstrom": 2.01, "mean_angstrom": 2.84, "film_atoms": 26, "film_atoms_near_the_least": 8, "near_means_within_angstrom": 0.35}, "Cu–La": {"least_angstrom": 3.0, "mean_angstrom": 3.54, "film_atoms": 26, "film_atoms_near_the_least": 6, "near_means_within_angstrom": 0.35}, "Cu–Si": {"least_angstrom": 2.96, "mean_angstrom": 3.91, "film_atoms": 26, "film_atoms_near_the_least": 3, "near_means_within_angstrom": 0.35}}, "in_the_top_angstrom_of_a_cell_of_the_bare_face": "5 O and 2 La", "area_angstrom2": 144.9, "film_principal_strains": [0.069, -0.0508], "angle_as_laid_between_film_shortest_in_plane_bond_and_face_shortest_repeat_degrees": 18.0, "k_mesh": [3, 2, 1], "electron_barrier_with_HSE06_edges_eV": 2.88, "ceramic_HSE06_gap_on_its_mesh_eV": 6.28, "barrier_range_over_the_middle_atoms_eV": 0.37, "barrier_definition": "The bulk's HSE06 conduction edge, lined up on the electrostatic potential at the slab's middle atoms, less the slab's r²SCAN+rVV10 Fermi level. The range is the span of those atoms' line-ups. That span is between single sites of a thin, relaxed slab, and isn't the mean's error. In 173 test designs the innermost atoms alone moved the mean by at most about 0.25 eV.", "bulk_HSE06_and_r2SCAN_edges_seconds_on_16_CPUs": 377, "crystals": ["La₂SiO₅ is indexed in P21/c, with a = 9.288 Å, b = 7.463 Å, c = 7.031 Å, β = 108.5°, as DFT relaxed it. It started from the Materials Project's entry mp-5152, which PET-MAD relaxed first."], "structure_relaxed_by_PET_MAD": {"cell_angstrom": [[-9.705, 0.0, 0.0], [0.0, -14.926, 0.0], [0.0, 0.0, 30.835]], "elements": ["O", "O", "O", "O", "O", "O", "O", "O", "O", "O", "La", "La", "La", "La", "Si", "Si", "Si", "Si", "La", "La", "La", "La", "O", "O", "O", "O", "O", "O", "O", "O", "O", "O", "O", "O", "O", "O", "O", "O", "O", "O", "O", "O", "La", "La", "La", "La", "Si", "Si", "Si", "Si", "La", "La", "La", "La", "O", "O", "O", "O", "O", "O", "O", "O", "O", "O", "O", "O", "O", "O", "O", "O", "O", "O", "O", "O", "La", "La", "La", "La", "Si", "Si", "Si", "Si", "La", "La", "La", "La", "O", "O", "O", "O", "O", "O", "O", "O", "O", "O", "O", "O", "O", "O", "O", "O", "O", "O", "O", "O", "La", "La", "La", "La", "Si", "Si", "Si", "Si", "La", "La", "La", "La", "O", "O", "O", "O", "O", "O", "O", "O", "O", "O", "Cu", "Cu", "Cu", "Cu", "Cu", "Cu", "Cu", "Cu", "Cu", "Cu", "Cu", "Cu", "Cu", "Cu", "Cu", "Cu", "Cu", "Cu", "Cu", "Cu", "Cu", "Cu", "Cu", "Cu", "Cu", "Cu", "Cu", "Cu", "Cu", "Cu", "Cu", "Cu", "Cu", "Cu", "Cu", "Cu", "Cu", "Cu", "Cu", "Cu", "Cu", "Cu", "Cu", "Cu", "Cu", "Cu", "Cu", "Cu", "Cu", "Cu", "Cu", "Cu", "Cu", "Cu", "Cu", "Cu", "Cu", "Cu", "Cu", "Cu", "Cu", "Cu", "Cu", "Cu", "Cu", "Cu", "Cu", "Cu", "Cu", "Cu", "Cu", "Cu", "Cu", "Cu", "Cu", "Cu", "Cu", "Cu", "Cu", "Cu", "Cu", "Cu", "Cu", "Cu", "Cu", "Cu", "Cu", "Cu", "Cu", "Cu", "Cu", "Cu", "Cu", "Cu", "Cu", "Cu", "Cu", "Cu", "Cu", "Cu", "Cu", "Cu", "Cu", "Cu"], "positions_angstrom": [[-1.15, -6.846, 5.5], [-1.15, -14.309, 5.5], [-4.599, -3.569, 5.762], [-4.599, -11.032, 5.762], [-7.136, -4.725, 5.928], [-7.136, -12.188, 5.928], [-2.465, -1.864, 6.047], [-2.465, -9.327, 6.047], [-7.154, -0.92, 6.165], [-7.154, -8.383, 6.165], [-2.511, -4.778, 6.361], [-2.511, -12.241, 6.361], [-8.574, -6.558, 6.425], [-8.574, -14.021, 6.425], [-1.699, -0.537, 6.542], [-1.699, -8.0, 6.542], [-5.698, -4.396, 6.633], [-5.698, -11.859, 6.633], [-8.412, -2.763, 6.858], [-8.412, -10.226, 6.858], [-4.842, -1.312, 6.825], [-4.842, -8.775, 6.825], [-0.263, -4.585, 7.126], [-0.263, -12.048, 7.126], [-4.922, -5.688, 7.206], [-4.922, -13.15, 7.206], [-0.341, -0.945, 7.402], [-0.341, -8.408, 7.402], [-2.771, -7.141, 7.454], [-2.771, -14.604, 7.454], [-6.142, -3.252, 7.765], [-6.142, -10.715, 7.765], [-2.663, -4.26, 8.635], [-2.663, -11.723, 8.635], [-6.057, -0.319, 8.937], [-6.057, -7.782, 8.937], [-8.469, -6.477, 8.927], [-8.469, -13.94, 8.927], [-3.936, -1.86, 9.116], [-3.936, -9.323, 9.116], [-8.627, -2.799, 9.195], [-8.627, -10.262, 9.195], [-3.975, -6.371, 9.443], [-3.975, -13.834, 9.443], [-0.358, -4.665, 9.576], [-0.358, -12.128, 9.576], [-3.194, -3.145, 9.734], [-3.194, -10.608, 9.734], [-7.126, -6.886, 9.789], [-7.126, -14.349, 9.789], [-0.274, -0.926, 9.946], [-0.274, -8.388, 9.946], [-6.35, -2.574, 10.086], [-6.35, -10.037, 10.086], [-1.666, -6.518, 10.34], [-1.666, -13.981, 10.34], [-6.379, -5.594, 10.385], [-6.379, -13.058, 10.385], [-1.83, -2.76, 10.556], [-1.83, -10.223, 10.556], [-4.241, -4.008, 10.637], [-4.241, -11.471, 10.637], [-7.688, -0.508, 10.896], [-7.688, -7.971, 10.896], [-4.112, -6.96, 11.848], [-4.113, -14.398, 11.851], [-7.574, -3.463, 12.106], [-7.574, -10.892, 12.113], [-0.276, -4.71, 12.147], [-0.264, -12.142, 12.221], [-5.403, -1.867, 12.326], [-5.428, -9.311, 12.354], [-0.439, -0.945, 12.397], [-0.424, -8.399, 12.4], [-5.448, -4.877, 12.659], [-5.443, -12.33, 12.681], [-1.837, -6.517, 12.762], [-1.825, -13.982, 12.791], [-4.684, -0.569, 12.94], [-4.669, -8.036, 12.964], [-8.63, -4.336, 12.994], [-8.613, -11.735, 13.046], [-1.778, -2.792, 13.149], [-1.754, -10.244, 13.185], [-7.862, -1.122, 13.274], [-7.851, -8.52, 13.258], [-3.188, -4.672, 13.554], [-3.162, -12.124, 13.588], [-7.895, -5.626, 13.604], [-7.859, -12.992, 13.695], [-3.34, -0.957, 13.802], [-3.331, -8.438, 13.822], [-5.719, -7.148, 13.845], [-5.786, -14.636, 13.787], [-9.191, -3.238, 14.085], [-9.143, -10.609, 14.132], [-5.655, -4.34, 14.992], [-5.628, -11.658, 15.008], [-8.977, -0.264, 15.272], [-9.002, -7.66, 15.315], [-1.752, -6.48, 15.305], [-1.697, -13.953, 15.37], [-6.971, -1.954, 15.466], [-6.876, -9.233, 15.53], [-1.867, -2.852, 15.558], [-1.817, -10.223, 15.622], [-6.89, -6.304, 15.946], [-6.894, -13.692, 15.944], [-3.318, -4.666, 15.968], [-3.3, -12.154, 16.002], [-6.112, -3.164, 16.06], [-6.078, -10.51, 16.097], [-0.397, -6.794, 16.159], [-0.369, -14.428, 16.2], [-3.255, -0.911, 16.323], [-3.198, -8.356, 16.367], [-9.336, -2.771, 16.41], [-9.297, -10.012, 16.445], [-4.697, -6.526, 16.753], [-4.656, -13.999, 16.436], [-9.448, -5.443, 16.753], [-9.357, -13.209, 16.982], [-4.683, -2.747, 16.699], [-4.651, -10.172, 16.827], [-7.099, -4.021, 17.049], [-7.128, -11.331, 17.052], [-0.93, -0.723, 17.16], [-0.903, -7.937, 17.233], [-10.769, -15.98, 19.146], [-8.061, -15.506, 19.203], [-15.212, -14.88, 19.179], [-12.667, -14.287, 19.256], [-11.505, -18.328, 19.198], [-8.931, -17.751, 19.374], [-6.25, -17.159, 19.273], [-13.372, -16.604, 19.33], [-12.226, -20.619, 19.222], [-9.639, -20.071, 18.978], [-6.986, -19.452, 19.037], [-14.06, -18.913, 19.253], [-10.42, -22.407, 19.186], [-7.739, -21.773, 19.195], [-14.75, -21.242, 18.813], [-11.226, -24.69, 19.271], [-8.477, -24.031, 19.342], [-5.949, -23.472, 19.26], [-13.027, -22.92, 19.395], [-11.898, -26.957, 19.201], [-9.341, -26.275, 19.347], [-6.742, -25.83, 19.079], [-13.773, -25.207, 19.046], [-9.894, -13.643, 19.04], [-7.367, -28.139, 19.294], [-14.486, -27.511, 19.261], [-12.137, -15.787, 21.253], [-9.542, -15.216, 21.181], [-6.932, -14.647, 21.256], [-14.038, -14.075, 21.271], [-12.896, -18.115, 21.276], [-10.338, -17.489, 21.28], [-7.683, -16.951, 21.287], [-14.785, -16.368, 21.285], [-13.679, -20.419, 21.19], [-10.968, -19.813, 21.188], [-8.397, -19.296, 21.18], [-5.831, -18.665, 21.223], [-11.76, -22.093, 21.275], [-9.196, -21.551, 21.18], [-6.492, -20.939, 21.091], [-12.597, -24.411, 21.272], [-9.952, -23.837, 21.267], [-7.304, -23.219, 21.301], [-14.457, -22.676, 21.288], [-13.286, -26.704, 21.237], [-10.721, -26.122, 21.303], [-8.015, -25.55, 21.261], [-15.157, -24.999, 21.157], [-11.352, -28.436, 21.182], [-8.829, -27.846, 21.245], [-6.2, -27.261, 21.251], [-13.582, -15.551, 23.279], [-10.969, -14.977, 23.279], [-8.357, -14.403, 23.279], [-5.744, -13.829, 23.279], [-14.329, -17.847, 23.279], [-11.716, -17.273, 23.279], [-9.103, -16.699, 23.279], [-6.49, -16.125, 23.279], [-15.075, -20.143, 23.279], [-12.462, -19.569, 23.279], [-9.85, -18.995, 23.279], [-7.237, -18.421, 23.279], [-13.209, -21.866, 23.279], [-10.596, -21.292, 23.279], [-7.983, -20.718, 23.279], [-13.956, -24.162, 23.279], [-11.343, -23.588, 23.279], [-8.73, -23.014, 23.279], [-6.117, -22.44, 23.279], [-14.702, -26.458, 23.279], [-12.089, -25.884, 23.279], [-9.476, -25.31, 23.279], [-6.864, -24.736, 23.279], [-12.836, -28.18, 23.279], [-10.223, -27.606, 23.279], [-7.61, -27.032, 23.279], [-10.596, -16.316, 25.335], [-7.983, -15.742, 25.335], [-15.075, -15.168, 25.335], [-12.462, -14.594, 25.335], [-11.343, -18.613, 25.335], [-8.73, -18.038, 25.335], [-6.117, -17.464, 25.335], [-13.209, -16.89, 25.335], [-12.089, -20.909, 25.335], [-9.476, -20.335, 25.335], [-6.864, -19.761, 25.335], [-13.956, -19.187, 25.335], [-10.223, -22.631, 25.335], [-7.61, -22.057, 25.335], [-14.702, -21.483, 25.335], [-10.969, -24.927, 25.335], [-8.357, -24.353, 25.335], [-5.744, -23.779, 25.335], [-12.836, -23.205, 25.335], [-11.716, -27.224, 25.335], [-9.103, -26.65, 25.335], [-6.49, -26.076, 25.335], [-13.582, -25.501, 25.335], [-9.85, -14.02, 25.335], [-7.237, -28.372, 25.335], [-14.329, -27.798, 25.335]]}, "structure_relaxed_by_DFT": {"cell_angstrom": [[-9.705, 0.0, 0.0], [0.0, -14.926, 0.0], [0.0, 0.0, 30.835]], "elements": ["O", "O", "O", "O", "O", "O", "O", "O", "O", "O", "La", "La", "La", "La", "Si", "Si", "Si", "Si", "La", "La", "La", "La", "O", "O", "O", "O", "O", "O", "O", "O", "O", "O", "O", "O", "O", "O", "O", "O", "O", "O", "O", "O", "La", "La", "La", "La", "Si", "Si", "Si", "Si", "La", "La", "La", "La", "O", "O", "O", "O", "O", "O", "O", "O", "O", "O", "O", "O", "O", "O", "O", "O", "O", "O", "O", "O", "La", "La", "La", "La", "Si", "Si", "Si", "Si", "La", "La", "La", "La", "O", "O", "O", "O", "O", "O", "O", "O", "O", "O", "O", "O", "O", "O", "O", "O", "O", "O", "O", "O", "La", "La", "La", "La", "Si", "Si", "Si", "Si", "La", "La", "La", "La", "O", "O", "O", "O", "O", "O", "O", "O", "O", "O", "Cu", "Cu", "Cu", "Cu", "Cu", "Cu", "Cu", "Cu", "Cu", "Cu", "Cu", "Cu", "Cu", "Cu", "Cu", "Cu", "Cu", "Cu", "Cu", "Cu", "Cu", "Cu", "Cu", "Cu", "Cu", "Cu", "Cu", "Cu", "Cu", "Cu", "Cu", "Cu", "Cu", "Cu", "Cu", "Cu", "Cu", "Cu", "Cu", "Cu", "Cu", "Cu", "Cu", "Cu", "Cu", "Cu", "Cu", "Cu", "Cu", "Cu", "Cu", "Cu", "Cu", "Cu", "Cu", "Cu", "Cu", "Cu", "Cu", "Cu", "Cu", "Cu", "Cu", "Cu", "Cu", "Cu", "Cu", "Cu", "Cu", "Cu", "Cu", "Cu", "Cu", "Cu", "Cu", "Cu", "Cu", "Cu", "Cu", "Cu", "Cu", "Cu", "Cu", "Cu", "Cu", "Cu", "Cu", "Cu", "Cu", "Cu", "Cu", "Cu", "Cu", "Cu", "Cu", "Cu", "Cu", "Cu", "Cu", "Cu", "Cu", "Cu", "Cu", "Cu"], "positions_angstrom": [[-1.15, -6.846, 5.5], [-1.15, -14.309, 5.5], [-4.599, -3.569, 5.762], [-4.599, -11.032, 5.762], [-7.136, -4.725, 5.928], [-7.136, -12.188, 5.928], [-2.465, -1.864, 6.047], [-2.465, -9.327, 6.047], [-7.154, -0.92, 6.165], [-7.154, -8.383, 6.165], [-2.511, -4.778, 6.361], [-2.511, -12.241, 6.361], [-8.574, -6.558, 6.425], [-8.574, -14.021, 6.425], [-1.699, -0.537, 6.542], [-1.699, -8.0, 6.542], [-5.698, -4.396, 6.633], [-5.698, -11.859, 6.633], [-8.412, -2.763, 6.858], [-8.412, -10.226, 6.858], [-4.842, -1.312, 6.825], [-4.842, -8.775, 6.825], [-0.263, -4.585, 7.126], [-0.263, -12.048, 7.126], [-4.922, -5.688, 7.206], [-4.922, -13.15, 7.206], [-0.341, -0.945, 7.402], [-0.341, -8.408, 7.402], [-2.771, -7.141, 7.454], [-2.771, -14.604, 7.454], [-6.142, -3.252, 7.765], [-6.142, -10.715, 7.765], [-2.663, -4.26, 8.635], [-2.663, -11.723, 8.635], [-6.057, -0.319, 8.937], [-6.057, -7.782, 8.937], [-8.469, -6.477, 8.927], [-8.469, -13.94, 8.927], [-3.936, -1.86, 9.116], [-3.936, -9.323, 9.116], [-8.627, -2.799, 9.195], [-8.627, -10.262, 9.195], [-3.975, -6.371, 9.443], [-3.975, -13.834, 9.443], [-0.358, -4.665, 9.576], [-0.358, -12.128, 9.576], [-3.194, -3.145, 9.734], [-3.194, -10.608, 9.734], [-7.126, -6.886, 9.789], [-7.126, -14.349, 9.789], [-0.274, -0.926, 9.946], [-0.274, -8.388, 9.946], [-6.35, -2.574, 10.086], [-6.35, -10.037, 10.086], [-1.666, -6.518, 10.34], [-1.666, -13.981, 10.34], [-6.379, -5.594, 10.385], [-6.379, -13.058, 10.385], [-1.83, -2.76, 10.556], [-1.83, -10.223, 10.556], [-4.241, -4.008, 10.637], [-4.241, -11.471, 10.637], [-7.688, -0.508, 10.896], [-7.688, -7.971, 10.896], [-4.112, -6.986, 11.835], [-4.113, -14.428, 11.846], [-7.559, -3.482, 12.097], [-7.559, -10.912, 12.102], [-0.264, -4.741, 12.129], [-0.252, -12.173, 12.197], [-5.418, -1.892, 12.34], [-5.443, -9.332, 12.362], [-0.437, -0.95, 12.386], [-0.423, -8.407, 12.39], [-5.451, -4.908, 12.644], [-5.444, -12.362, 12.666], [-1.84, -6.537, 12.748], [-1.827, -14.002, 12.78], [-4.677, -0.599, 12.941], [-4.661, -8.062, 12.956], [-8.616, -4.365, 12.976], [-8.598, -11.769, 13.024], [-1.756, -2.817, 13.127], [-1.731, -10.27, 13.158], [-7.843, -1.143, 13.264], [-7.834, -8.547, 13.247], [-3.178, -4.68, 13.541], [-3.151, -12.134, 13.578], [-7.869, -5.654, 13.583], [-7.834, -13.031, 13.66], [-3.325, -0.991, 13.794], [-3.315, -8.468, 13.804], [-5.695, -7.165, 13.854], [-5.763, -14.659, 13.806], [-9.184, -3.267, 14.066], [-9.13, -10.65, 14.118], [-5.643, -4.351, 14.981], [-5.625, -11.675, 14.991], [-8.963, -0.287, 15.25], [-8.989, -7.683, 15.295], [-1.741, -6.484, 15.283], [-1.684, -13.961, 15.354], [-6.973, -1.977, 15.458], [-6.869, -9.236, 15.51], [-1.86, -2.881, 15.551], [-1.805, -10.244, 15.603], [-6.887, -6.317, 15.942], [-6.887, -13.694, 15.941], [-3.323, -4.676, 15.93], [-3.298, -12.148, 15.971], [-6.104, -3.182, 16.05], [-6.077, -10.52, 16.071], [-0.382, -6.805, 16.13], [-0.347, -14.438, 16.174], [-3.233, -0.928, 16.304], [-3.19, -8.366, 16.338], [-9.309, -2.791, 16.384], [-9.282, -10.019, 16.421], [-4.69, -6.538, 16.769], [-4.642, -14.004, 16.48], [-9.404, -5.464, 16.716], [-9.311, -13.225, 16.942], [-4.684, -2.753, 16.71], [-4.652, -10.172, 16.806], [-7.091, -4.044, 17.038], [-7.131, -11.338, 17.028], [-0.91, -0.728, 17.144], [-0.9, -7.941, 17.207], [-10.768, -15.996, 19.121], [-8.057, -15.5, 19.201], [-15.226, -14.889, 19.162], [-12.662, -14.302, 19.25], [-11.496, -18.336, 19.203], [-8.922, -17.748, 19.353], [-6.263, -17.166, 19.237], [-13.374, -16.614, 19.314], [-12.23, -20.624, 19.216], [-9.64, -20.073, 18.974], [-6.992, -19.465, 19.021], [-14.065, -18.91, 19.216], [-10.429, -22.409, 19.155], [-7.736, -21.779, 19.193], [-14.749, -21.245, 18.818], [-11.221, -24.698, 19.256], [-8.476, -24.034, 19.316], [-5.957, -23.484, 19.221], [-13.024, -22.934, 19.37], [-11.893, -26.967, 19.188], [-9.339, -26.284, 19.326], [-6.741, -25.838, 19.058], [-13.763, -25.225, 19.06], [-9.911, -13.658, 19.028], [-7.379, -28.142, 19.274], [-14.487, -27.53, 19.224], [-12.139, -15.787, 21.225], [-9.545, -15.212, 21.154], [-6.933, -14.643, 21.237], [-14.047, -14.081, 21.242], [-12.907, -18.115, 21.248], [-10.336, -17.486, 21.249], [-7.684, -16.952, 21.261], [-14.793, -16.37, 21.251], [-13.685, -20.422, 21.166], [-10.976, -19.813, 21.181], [-8.405, -19.295, 21.157], [-5.831, -18.662, 21.183], [-11.759, -22.097, 21.239], [-9.202, -21.555, 21.15], [-6.5, -20.936, 21.088], [-12.593, -24.412, 21.246], [-9.951, -23.843, 21.235], [-7.305, -23.221, 21.272], [-14.462, -22.678, 21.245], [-13.295, -26.71, 21.204], [-10.723, -26.123, 21.276], [-8.018, -25.552, 21.232], [-15.165, -24.995, 21.138], [-11.359, -28.432, 21.168], [-8.833, -27.843, 21.215], [-6.196, -27.262, 21.211], [-13.584, -15.529, 23.243], [-10.971, -14.955, 23.243], [-8.358, -14.381, 23.243], [-5.746, -13.807, 23.243], [-14.33, -17.826, 23.243], [-11.718, -17.252, 23.243], [-9.105, -16.678, 23.243], [-6.492, -16.104, 23.243], [-15.077, -20.122, 23.243], [-12.464, -19.548, 23.243], [-9.851, -18.974, 23.243], [-7.239, -18.4, 23.243], [-13.211, -21.844, 23.243], [-10.598, -21.27, 23.243], [-7.985, -20.696, 23.243], [-13.957, -24.14, 23.243], [-11.344, -23.566, 23.243], [-8.732, -22.992, 23.243], [-6.119, -22.418, 23.243], [-14.704, -26.437, 23.243], [-12.091, -25.863, 23.243], [-9.478, -25.289, 23.243], [-6.865, -24.715, 23.243], [-12.837, -28.159, 23.243], [-10.225, -27.585, 23.243], [-7.612, -27.011, 23.243], [-10.598, -16.295, 25.299], [-7.985, -15.721, 25.299], [-15.077, -15.147, 25.299], [-12.464, -14.573, 25.299], [-11.344, -18.591, 25.299], [-8.732, -18.017, 25.299], [-6.119, -17.443, 25.299], [-13.211, -16.869, 25.299], [-12.091, -20.887, 25.299], [-9.478, -20.313, 25.299], [-6.865, -19.739, 25.299], [-13.957, -19.165, 25.299], [-10.225, -22.61, 25.299], [-7.612, -22.036, 25.299], [-14.704, -21.462, 25.299], [-10.971, -24.906, 25.299], [-8.358, -24.332, 25.299], [-5.746, -23.758, 25.299], [-12.837, -23.184, 25.299], [-11.718, -27.202, 25.299], [-9.105, -26.628, 25.299], [-6.492, -26.054, 25.299], [-13.584, -25.48, 25.299], [-9.851, -13.999, 25.299], [-7.239, -28.35, 25.299], [-14.33, -27.776, 25.299]]}, "run_times": ["search of a film's placings with PET-MAD (232 atoms): 297 s on 16 vCPUs (AMD EPYC).", "r²SCAN+rVV10 relaxation of a slab (232 atoms): 1,053 s on 60 vCPUs (Intel Xeon).", "r²SCAN+rVV10 relaxation of a slab, 4 runs (104 to 128 atoms): 89 to 1,423 s each on 16 vCPUs (AMD EPYC, Intel Xeon).", "r²SCAN+rVV10 levels of a slab (232 atoms): 253 s on 60 vCPUs (AMD EPYC)."]}